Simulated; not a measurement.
{"material": "amorphous SiO₂/largely crystalline HfO₂ with an oxide layer of 75% Sc and 25% Ta", "family": "dipole layers between amorphous silica and largely crystalline hafnia", "design": {"dopant": "Ta", "codopant": "Sc", "share": 75}, "added_cations_1e14_per_cm2": {"Sc": 5.44, "Ta": 1.81}, "method": "Learned potentials made this structure. NEP89 quenched the two films, and PET-MAD relaxed them, and then, with every mass set to 25 u, melted the middle of the stack at 5000 K, held it at 3200 K for 4.5 ps, cooled it to 1400 K in 9 ps and then to 100 K, and relaxed it. r²SCAN at 500 eV (PAW, Γ point, dipole correction) then relaxed it for up to 12 steps, towards 0.12 eV/Å. Atoms tagged 0 stayed where the potentials put them, and those tagged 2 moved as one body. The undoped stacks' and crystalline oxides' values were calculated beforehand in the DFT code, with the same PAW files. A threshold shift is the vacuum step of a blank, which is the same stack with a layer of HfO₂, less this stack's.", "check_against_measurements": "This method missed its check: for six elements, differences between mean shifts were 0.32 V off, where 0.25 was allowed and predicting no change gives 0.44. That supports a large change's direction, and not its size. The other quantities are unchecked. Measured with Sc alone, in other stacks: −0.05 V for a whole film of its oxide, with fixed charge taken out (Adachi et al., ECS Transactions 11(4), 157, 2007).", "limits": "There is no silicon channel, gate metal or fixed charge, and the layer was put at the interface by hand. The potentials have no explicit long-range electrostatics. PET-MAD's energies favour large dipoles more than r²SCAN's do, so it probably exaggerates differences between layers. The slab's free faces can set its gap. The melt's height is fixed by an assumed volume for each oxide, which the added thickness mostly repeats.", "note": "This is one small glass. Its step scatters from glass to glass by 0.6 to 1.2 V, depending on the layer, so only the mean of many is a prediction. A state's shares are as the DFT code divides it among the atoms, and another division would give other shares.", "zero_of_the_shifts": "The blank only adds HfO₂ to HfO₂, which should shift nothing, yet its vacuum step lies 0.26 ± 0.05 V from that of the stack with no layer, for an unknown cause. So the zero of these shifts is unsure by about that much, and those from the blank were mostly more negative than the measured ones. This layer's mean shift is negative from the blank and positive from the stack with no layer, so the calculation doesn't show which way it moves a threshold.", "threshold_shift_of_all_cells_V": {"mean": -0.131, "standard_error": 0.081, "cells": 126, "mean_from_the_stack_with_no_layer": 0.129}, "r2SCAN": {"vacuum_step_hafnia_less_silica_eV": -1.463, "slab_gap_eV": 4.143, "highest_filled_state_shares": {"O": 0.94, "Si": 0.02, "Hf": 0.0, "Sc": 0.04, "Ta": 0.0}, "lowest_empty_state_shares": {"O": 0.4, "Si": 0.01, "Hf": 0.58, "Sc": 0.01, "Ta": 0.01}, "threshold_shift_V": -0.391, "largest_force_left_eV_per_angstrom": 0.194, "dopants": {"Sc": {"effective_coordination_number": 4.5, "oxygen_bond_angstrom": 2.069, "share_of_its_oxygens_on_Si": 0.65, "share_of_its_oxygens_on_Hf": 0.46}, "Ta": {"effective_coordination_number": 4.73, "oxygen_bond_angstrom": 1.904, "share_of_its_oxygens_on_Si": 0.5, "share_of_its_oxygens_on_Hf": 0.4}}, "Si_O_Si_bridges": 34, "oxygens_on_one_Si": 29, "O_O_bonds": 0}, "structure_from_the_learned_potentials": {"cell_angstrom": [10.5, 10.5, 29.0], "elements": "O O O O O O O O O O Si O O Si O Si O Si Si Si O O Si O Si Si O O O O O O O O O Si Si Si Si O O O O Si Si Si Si O O O O O O Si O Si Si Si O Si Si O O O Si O O O O O O O Hf O O Hf O O O Hf Hf O Hf O Hf Hf Hf Hf O Hf O O Hf O O O Hf Hf Hf O O O O O O O O O O O O Hf Hf O Hf Hf O O O Hf O O Hf O O O O O Hf O O O O O O Hf O O Hf O O O O Hf Sc O O O O O O O O Sc Ta Sc Sc O O O Sc O Ta O Sc O", "tags": "0000001010011001100101110011100000010111111100110101001010111010101111111112112222111122112121221122222111122212112212111111212121221221221122221111111111111111111111", "positions_angstrom": [[5.554, 1.892, 6.297], [6.562, 4.452, 5.789], [10.26, 9.547, 7.735], [0.335, 1.472, 8.853], [4.855, 10.169, 7.662], [3.696, 0.195, 5.321], [8.192, 3.249, 12.429], [0.95, 10.071, 5.408], [8.578, 9.753, 16.797], [6.982, 8.707, 7.763], [5.445, 3.518, 6.592], [0.296, 2.497, 14.131], [6.869, 1.636, 10.54], [2.313, 3.588, 6.225], [0.058, 5.784, 8.0], [3.567, 6.915, 9.632], [10.235, 7.677, 13.17], [0.138, 5.9, 6.386], [1.889, 1.726, 8.457], [5.104, 3.733, 15.117], [4.656, 7.613, 8.567], [2.294, 6.359, 8.81], [1.932, 9.867, 14.284], [8.063, 3.942, 9.799], [2.177, 0.62, 5.781], [10.296, 10.442, 9.063], [5.664, 3.834, 11.633], [8.888, 0.948, 13.584], [6.715, 3.9, 14.758], [8.821, 9.131, 5.704], [3.919, 3.954, 6.134], [5.776, 3.847, 8.181], [0.394, 7.495, 6.036], [2.238, 0.575, 7.39], [6.264, 9.827, 5.521], [7.379, 0.104, 10.3], [7.304, 8.705, 6.149], [10.415, 1.324, 13.074], [0.911, 5.698, 9.366], [6.347, 9.199, 18.127], [8.661, 0.114, 9.354], [6.378, 5.8, 10.089], [3.109, 0.37, 14.724], [1.423, 2.892, 10.94], [7.601, 5.665, 6.232], [6.919, 4.729, 8.985], [1.317, 3.489, 17.734], [3.153, 7.991, 10.806], [7.612, 5.646, 7.854], [3.965, 5.537, 10.403], [9.173, 5.46, 5.785], [8.213, 6.628, 14.764], [2.057, 3.175, 7.773], [10.387, 9.056, 6.192], [0.467, 9.627, 10.285], [5.102, 0.3, 6.178], [5.339, 5.388, 11.272], [5.566, 8.991, 8.527], [0.732, 4.138, 10.03], [7.738, 0.585, 16.524], [6.802, 2.704, 11.772], [7.103, 7.134, 5.694], [4.992, 2.504, 16.205], [1.957, 2.213, 5.359], [9.281, 6.418, 13.49], [1.336, 4.87, 5.875], [6.067, 9.669, 9.915], [8.413, 6.047, 12.173], [0.16, 1.981, 11.568], [0.326, 6.528, 10.614], [2.447, 2.008, 9.989], [7.78, 9.968, 11.754], [7.212, 5.535, 16.024], [1.544, 3.769, 16.193], [6.952, 1.271, 17.86], [1.445, 7.201, 22.147], [4.767, 9.62, 19.954], [8.657, 4.653, 19.294], [8.444, 5.836, 23.622], [10.195, 4.536, 23.251], [4.947, 1.952, 22.15], [4.947, 5.833, 23.619], [10.146, 6.06, 19.54], [8.449, 1.954, 19.892], [1.874, 4.076, 14.138], [8.24, 8.427, 18.292], [6.693, 9.785, 23.249], [6.698, 4.54, 23.25], [5.214, 6.412, 12.505], [8.421, 3.066, 17.979], [6.693, 8.312, 21.857], [1.019, 4.802, 18.696], [1.444, 1.95, 22.151], [1.513, 6.807, 20.072], [1.444, 8.641, 23.672], [8.443, 0.583, 23.626], [6.491, 0.179, 19.616], [10.164, 0.857, 19.587], [10.193, 9.787, 23.25], [3.196, 3.062, 21.865], [10.195, 3.062, 21.863], [8.442, 8.642, 23.669], [4.948, 3.393, 23.676], [2.863, 3.38, 18.426], [0.042, 2.487, 18.126], [5.144, 6.963, 19.981], [2.567, 5.919, 14.313], [4.941, 0.583, 23.621], [10.195, 8.312, 21.86], [3.195, 8.314, 21.859], [3.708, 6.343, 17.981], [8.444, 7.2, 22.144], [4.606, 8.218, 18.451], [0.223, 9.949, 18.407], [4.944, 7.201, 22.145], [3.196, 4.536, 23.252], [1.498, 1.456, 20.082], [1.446, 5.832, 23.62], [4.291, 8.435, 16.3], [6.65, 5.513, 19.495], [10.05, 7.461, 18.022], [5.057, 1.724, 19.978], [4.832, 2.791, 18.251], [2.664, 9.01, 18.458], [8.446, 3.393, 23.676], [8.375, 9.856, 19.682], [10.192, 5.784, 21.664], [8.336, 7.071, 20.01], [8.445, 1.95, 22.151], [6.575, 3.979, 17.952], [1.444, 3.39, 23.679], [3.187, 0.535, 21.665], [8.78, 4.401, 16.427], [3.195, 5.785, 21.665], [10.19, 0.534, 21.666], [3.431, 6.637, 15.902], [4.944, 8.641, 23.673], [6.692, 0.535, 21.665], [3.009, 5.349, 19.52], [4.854, 4.417, 19.657], [1.442, 0.582, 23.624], [6.696, 5.785, 21.662], [6.698, 3.063, 21.862], [3.193, 9.788, 23.25], [8.9, 3.283, 14.504], [0.856, 0.008, 13.228], [6.204, 1.654, 12.955], [2.506, 8.615, 13.418], [3.836, 3.534, 14.193], [2.066, 3.609, 12.202], [3.995, 0.849, 17.812], [6.625, 0.222, 15.382], [10.1, 4.966, 13.797], [4.531, 0.297, 15.98], [7.023, 0.067, 13.373], [4.248, 8.107, 12.532], [9.227, 4.611, 11.227], [8.598, 1.904, 16.17], [5.589, 9.395, 13.289], [5.03, 5.257, 15.86], [3.174, 0.311, 19.582], [1.642, 6.963, 16.678], [1.126, 8.609, 17.367], [1.18, 9.473, 15.705], [0.886, 8.23, 11.63], [6.993, 6.67, 17.765]]}, "structure_after_r2SCAN": {"cell_angstrom": [10.5, 10.5, 29.0], "elements": "O O O O O O O O O O Si O O Si O Si O Si Si Si O O Si O Si Si O O O O O O O O O Si Si Si Si O O O O Si Si Si Si O O O O O O Si O Si Si Si O Si Si O O O Si O O O O O O O Hf O O Hf O O O Hf Hf O Hf O Hf Hf Hf Hf O Hf O O Hf O O O Hf Hf Hf O O O O O O O O O O O O Hf Hf O Hf Hf O O O Hf O O Hf O O O O O Hf O O O O O O Hf O O Hf O O O O Hf Sc O O O O O O O O Sc Ta Sc Sc O O O Sc O Ta O Sc O", "tags": "0000001010011001100101110011100000010111111100110101001010111010101111111112112222111122112121221122222111122212112212111111212121221221221122221111111111111111111111", "positions_angstrom": [[5.554, 1.892, 6.297], [6.562, 4.452, 5.789], [10.26, 9.547, 7.735], [0.335, 1.472, 8.853], [4.855, 10.169, 7.662], [3.696, 0.195, 5.321], [8.591, 3.357, 12.267], [0.95, 10.071, 5.408], [9.26, 10.098, 16.782], [6.982, 8.707, 7.763], [5.445, 3.518, 6.592], [0.671, 2.599, 13.999], [6.914, 1.665, 10.429], [2.313, 3.588, 6.225], [0.058, 5.784, 8.0], [3.621, 6.935, 9.686], [10.528, 7.862, 13.084], [0.138, 5.9, 6.386], [1.889, 1.726, 8.457], [5.594, 3.926, 14.897], [4.656, 7.613, 8.567], [2.381, 6.316, 8.844], [2.43, 10.033, 14.343], [7.932, 3.9, 9.973], [2.177, 0.62, 5.781], [10.296, 10.442, 9.063], [5.971, 4.038, 11.691], [9.329, 0.861, 13.474], [7.204, 4.126, 14.586], [8.821, 9.131, 5.704], [3.919, 3.954, 6.134], [5.776, 3.847, 8.181], [0.394, 7.495, 6.036], [2.238, 0.575, 7.39], [6.264, 9.827, 5.521], [7.396, 0.127, 10.246], [7.304, 8.705, 6.149], [10.837, 1.319, 13.047], [0.98, 5.664, 9.321], [6.91, 9.453, 17.878], [8.665, 0.111, 9.283], [6.455, 5.914, 10.004], [3.511, 0.658, 14.693], [1.603, 2.913, 10.889], [7.601, 5.665, 6.232], [6.919, 4.729, 8.985], [1.836, 3.656, 17.563], [3.194, 8.061, 10.822], [7.612, 5.646, 7.854], [4.083, 5.622, 10.522], [9.173, 5.46, 5.785], [8.519, 6.945, 14.704], [2.057, 3.175, 7.773], [10.387, 9.056, 6.192], [0.522, 9.658, 10.255], [5.102, 0.3, 6.178], [5.526, 5.552, 11.293], [5.566, 8.991, 8.527], [0.814, 4.138, 10.014], [8.3, 0.812, 16.384], [7.192, 2.949, 11.458], [7.103, 7.134, 5.694], [5.499, 2.736, 16.01], [1.957, 2.213, 5.359], [9.465, 6.69, 13.38], [1.336, 4.87, 5.875], [6.055, 9.656, 9.941], [8.512, 6.418, 12.084], [0.481, 1.902, 11.527], [0.376, 6.526, 10.55], [2.57, 1.999, 9.912], [7.901, 9.996, 11.654], [7.61, 5.73, 15.929], [2.024, 3.865, 16.01], [7.498, 1.53, 17.688], [1.969, 7.426, 21.923], [5.31, 9.791, 19.724], [9.147, 4.876, 19.092], [8.969, 6.06, 23.399], [10.719, 4.761, 23.028], [5.471, 2.177, 21.926], [5.471, 6.057, 23.395], [10.663, 6.251, 19.32], [8.984, 2.173, 19.698], [2.425, 4.054, 14.0], [8.758, 8.659, 18.153], [7.217, 10.009, 23.025], [7.222, 4.764, 23.026], [5.464, 6.72, 12.415], [8.932, 3.294, 17.784], [7.218, 8.537, 21.633], [1.537, 4.993, 18.485], [1.968, 2.175, 21.927], [2.026, 7.046, 19.807], [1.968, 8.866, 23.448], [8.967, 0.808, 23.402], [6.987, 0.399, 19.408], [10.694, 1.048, 19.385], [10.717, 10.011, 23.026], [3.72, 3.286, 21.642], [10.719, 3.287, 21.64], [8.966, 8.866, 23.445], [5.472, 3.617, 23.452], [3.388, 3.574, 18.212], [0.547, 2.663, 17.927], [5.57, 7.12, 19.768], [2.9, 5.927, 14.139], [5.466, 0.808, 23.398], [10.719, 8.536, 21.636], [3.719, 8.538, 21.636], [4.241, 6.541, 17.656], [8.968, 7.425, 21.921], [5.194, 8.388, 18.174], [0.85, 9.911, 18.628], [5.468, 7.425, 21.921], [3.72, 4.761, 23.028], [2.023, 1.684, 19.86], [1.97, 6.056, 23.396], [4.87, 8.69, 16.096], [7.127, 5.705, 19.309], [10.509, 7.596, 17.77], [5.587, 1.938, 19.78], [5.342, 2.968, 18.028], [3.261, 9.16, 18.234], [8.97, 3.618, 23.452], [8.855, 10.066, 19.538], [10.716, 6.008, 21.44], [8.874, 7.297, 19.805], [8.969, 2.174, 21.928], [7.078, 4.218, 17.734], [1.968, 3.615, 23.455], [3.712, 0.759, 21.441], [9.244, 4.659, 16.241], [3.719, 6.01, 21.442], [10.715, 0.759, 21.442], [3.864, 6.928, 15.52], [5.469, 8.865, 23.449], [7.216, 0.759, 21.442], [3.575, 5.607, 19.247], [5.362, 4.606, 19.444], [1.966, 0.806, 23.4], [7.221, 6.009, 21.438], [7.222, 3.288, 21.638], [3.718, 10.012, 23.026], [9.286, 3.506, 14.311], [1.382, 0.048, 13.191], [6.717, 1.886, 12.838], [3.156, 8.651, 13.807], [4.357, 3.633, 13.944], [2.367, 3.669, 12.045], [4.586, 1.003, 17.628], [7.175, 0.353, 15.309], [10.2, 5.178, 13.459], [5.064, 0.332, 15.776], [7.404, 0.282, 13.285], [4.631, 8.474, 12.389], [9.388, 4.941, 11.273], [9.082, 2.155, 15.959], [5.818, 9.743, 13.372], [5.446, 5.481, 15.555], [3.676, 0.441, 19.361], [2.17, 7.195, 16.458], [1.619, 8.746, 17.305], [1.595, 9.763, 15.74], [1.053, 8.25, 11.47], [7.376, 6.92, 17.631]]}, "run_times": ["melt and quench of 2 cells with the learned potential PET-MAD, 64 runs (166 atoms): 2,144 to 5,477 s each on 4 vCPUs (AMD EPYC, Intel Xeon).", "r²SCAN relaxation, 127 runs (166 atoms): 121 to 1,001 s each on 16 vCPUs (AMD EPYC, Intel Xeon).", "HSE06 single point, 4 runs (166 atoms): 422 to 528 s each on 16 vCPUs (AMD EPYC)."]}